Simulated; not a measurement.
{"formula": "NaCl", "space_group": "Fm-3m", "property": "the elastic constants, and the bulk, shear and Young's moduli", "method": {"name": "small strains, starting from the crystal as relaxed in r²SCAN", "program": "our DFT code", "run_in": "r²SCAN", "as_run": ["Our DFT code strained the relaxed crystal, in r²SCAN."], "in_general": "The cell is strained slightly along each independent direction, its atoms are relaxed, and the elastic constants are read from the stresses, in the ground state's own method and magnetic order. The moduli are Hill's means for a dense polycrystal at 0 K. They say how a perfect crystal gives at first, and nothing of when it yields or breaks. Our DFT code, VASP or ABINIT gives the forces and stresses, and our own scripts fit the constants to them. Outside our DFT code they also relax the atoms, and they correct VASP's stress for its cutoff."}, "notes": ["Our DFT code strained the relaxed crystal, in r²SCAN."], "structure": {"cell": {"a": 5.606}, "sites": [["Na", "4a", 0, 0, 0], ["Cl", "4b", 0.5, 0.5, 0.5]], "relaxed_in": "r²SCAN", "starting_structure": "a measured one from the Crystallography Open Database"}, "values": {"bulk_modulus_in_GPa": 28, "shear_modulus_in_GPa": 17, "Young's_modulus_in_GPa": 43}, "notes_on_the_results": {"notes": ["Elastic constants in GPa (atoms relaxed under strains of about 1%): C₁₁ = 59.7, C₁₂ = 11.7, C₄₄ = 13.7.", "A polycrystal, by Hill's mean: bulk modulus 27.7 GPa, shear modulus 17.2 GPa, Young's modulus 42.6 GPa, Poisson's ratio 0.24."]}, "run_times": {"this_calculation": ["Our DFT code, r²SCAN relaxation in a fixed cell for the elastic constants, 2 runs (2 atoms, 432 k-points, 1 step): 2 to 6 s each on 4 vCPUs (Intel Xeon)."]}}